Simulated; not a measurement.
{"formula": "Tl2SnVF6", "space_group": "Pmmn", "property": "magnetocrystalline anisotropy and orbital moments", "method": {"name": "r²SCAN with spin–orbit coupling, in the projected form, by second variation", "program": "dft", "known_error": "On insulators with first-row d³ or high-spin d⁵ ions in our tests, it missed the measured anisotropy by up to 0.35 meV per magnetic atom. On eight of those in the DFT code, second variation missed by up to 0.13 meV, which was half of that crystal's measured value, and gave the wrong sign for one with a tiny anisotropy. r²SCAN has no unique form for spins that can tilt. On 60 random magnets with small cells, in the DFT code but with older PAW data and coarser k-meshes, the spin–orbit part in its multicollinear form, which we trust less, differed from the projected form's by a median of 21%, and had the other sign for 6. In the projected form, second variation came within 10% of self-consistent runs for 56 of the 58 of those that had both."}, "notes": ["These values belong to the calculated collinear order, which may well not be the real one, and another order would have others.", "With so heavy an element, second variation can be a third off a self-consistent result.", "The anisotropy is for 0 K, and includes the dipolar energy. We haven't tested the orbital moments against measurements.", "The remaining notes are on the crystal's structure and ground state.", "In our tests on five chlorides and bromides, the gap in r²SCAN with a U was up to 1.5 eV too narrow. We have tested no fluoride, whose gap may be several eV too narrow.", "With spin–orbit coupling a gap in r²SCAN+U is usually too narrow, so it needn't be nearer the real one than the gap without.", "r²SCAN+U can choose the wrong magnetic order, or give one to a crystal that really has none."], "caution": "Some of these results are doubtful; see the notes after them.", "values": {"anisotropy_constant_MJ_per_m3": 0.026, "anisotropy_energy_meV_per_magnetic_atom": 0.03, "easy_axis": "c", "hard_axis": "b", "direction_is_clear_of_the_known_error": false, "spin_magnetisation_T": 0.19, "orbital_moments_μB": {"spins along c": {"V": -0.034}, "spins along a": {"V": -0.03}}}, "structure": {"origin_choice": 2, "cell": {"a": 6.134, "b": 8.47, "c": 7.005}, "sites": [["Tl", "4e", 0.25, 0.0236, 0.266], ["Sn", "2a", 0.25, 0.25, 0.7625], ["V", "2b", 0.25, 0.75, 0.8268], ["F", "4e", 0.25, 0.5044, 0.8451], ["F", "4f", 0.4836, 0.25, -0.0209], ["F", "4f", 0.5036, 0.25, 0.3688]], "relaxed_in": "r²SCAN+U (U = 1 eV on V)", "starting_structure": "a calculated one from the Alexandria database"}, "ground_state": {"method": "r²SCAN+U", "program": "dft", "energy_above_hull_meV_per_atom": 90, "magnetic_order": "ferromagnetic", "kind_of_order_is_decided_in_this_method": false}, "notes_on_the_results": {"notes": ["Spin–orbit coupling is added to the collinear state by second variation. In r²SCAN the spin moments within atomic spheres are V 2.20 μB. This calculation leaves out the U, so its moments and gap differ from the ground state's. Without spin–orbit coupling, and on a rough k-mesh, the gap is about 0.5 eV.", "The easiest direction comes out as c. Spins along a cost 0.0296 meV per magnetic atom more, and along b, the hardest, 0.1905. The barrier between the first two is K = 0.0261 MJ/m³, to within about 0.0018 from the k-points and their smearing. K is less than semilocal functionals usually miss by in an insulator, so which direction is easier isn't settled.", "In meV per magnetic atom, the energy along a less that along c is made of +0.0325 from spin–orbit coupling in second variation and −0.0028 from the dipolar fields between the atoms (without a sample's shape). Half the change in each element's spin–orbit energy is Tl +0.0741, Sn −0.0175, V +0.0080, F −0.0030. That splits what two elements cause together equally between them, and would add up to the first part if second order were exact. Here the shares add up to +0.0616, which is far from it, so they are at best a rough guide to which element causes the anisotropy.", "Orbital moments are means over a site's atoms, projected on orthogonalised (Löwdin) atomic orbitals, in second variation, and positive where parallel to the atom's spin.", "The anisotropy field 2|K|/M would be 0.341 T and the hardness 0.94, but no field, magnetic hardness or energy product is given as a value, since K's sign isn't settled.", "The dipolar part is summed over the spin density of the run without spin–orbit coupling. It leaves out each atom's field on itself, taking an atom to be all the points that lie nearest to it. With touching spheres as the atoms, it would be +0.0034 meV per magnetic atom, in place of −0.0028.", "In its projected form, r²SCAN sees the spin density only along the direction that is being tested, so a tilt of the spins away from that direction has no exchange field.", "The finest k-mesh has 432 points, with a smearing of 0.05 eV. The directions are compared by their free energies at that smearing. The PAW data and the cutoff, of 627 eV, are the defaults of the DFT code.", "The remaining notes are on the crystal's structure and ground state.", "The crystal's relaxation moved far from the starting structure.", "The magnetic order is undecided, since the lowest states are too close to rank with confidence."]}, "run_times": {"this_property": ["r²SCAN single point (20 atoms, 54 k-points, spin-polarised): 36 s on 4 vCPUs (Intel Xeon).", "NumPy and SciPy, dipolar sum over the spin density: 26 s on 4 vCPUs (Intel Xeon).", "r²SCAN single point with force-theorem magnetic anisotropy, continued from the converged state (20 atoms, 54 k-points, 432-point k-mesh for the non-self-consistent bands, spin-polarised): 4.5 min on 4 vCPUs (Intel Xeon).", "Together these used 22 vCPU-minutes."]}}